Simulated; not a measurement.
{"formula": "Ba2NiWO6", "space_group": "Fm-3m", "property": "sound speeds, the Debye temperature, and rough estimates of the thermal conductivity", "method": {"name": "Christoffel's equation for sound, starting from the crystal as relaxed in r²SCAN+rVV10", "program": "dft", "run_in": "r²SCAN+rVV10", "by_quantity": ["Debye temperature, longitudinal speed of sound, transverse speed of sound: r²SCAN+rVV10, from the elastic constants"], "in_general": "The elastic constants, from strained cells in the ground state's own method, give the speeds and the Debye temperature. Cahill's model gives the conductivity of a glass, and Slack's formula a rough one for the crystal, with no scattering calculated and the anharmonicity guessed from Poisson's ratio. In our test on 51 measured crystals, with r²SCAN's elastic constants, Slack's was typically off by a factor of 2.6, either way. The ground state's own program gives the stresses. Our own scripts fit the elastic constants to them, and apply the published formulas."}, "values": {"longitudinal_sound_speed_of_a_polycrystal_in_km/s": 5.74, "shear_sound_speed_of_a_polycrystal_in_km/s": 3.2, "Debye_mean_of_the_sound_speeds_in_km/s": 3.55, "highest_sound_speed_in_any_direction_in_km/s": 5.96, "lowest_sound_speed_in_any_direction_in_km/s": 2.82, "acoustic_impedance_of_a_polycrystal_in_MRayl": 45.0, "Debye_temperature_from_the_elastic_constants_in_K": 450, "least_lattice_thermal_conductivity_at_300_K_by_Cahill's_model_in_W/(m_K)": 1.06, "lattice_thermal_conductivity_at_300_K_by_Slack's_formula_in_W/(m_K)": 11.2}, "structure": {"cell": {"a": 8.039}, "sites": [["Ba", "8c", 0.25, 0.25, 0.25], ["Ni", "4a", 0, 0, 0], ["W", "4b", 0.5, 0.5, 0.5], ["O", "24e", 0.2603, 0, 0]], "relaxed_in": "r²SCAN+rVV10", "starting_structure": "a measured one from the Crystallography Open Database"}, "notes_on_the_results": {"notes": ["Sound, from the elastic constants by the DFT code's r²SCAN+rVV10: in a polycrystal 5.74 km/s lengthwise and 3.20 in shear, from a bulk modulus of 152 GPa, a shear modulus of 80.3 GPa and a density of 7.84 g/cm³. Its acoustic impedance is 45.0 MRayl.", "The three waves' speeds in km/s are 5.47, 3.49 and 3.49 along a. Over all directions they range from 2.82 to 5.96.", "Debye temperature: 450 K, from a mean speed of 3.55 km/s, which is over the single crystal's directions and weights the slowest waves most.", "Cahill's model gives 1.06 W/(m K) at 300 K for the conductivity that its lattice would have as a glass, which is roughly the least that it could have.", "Slack's formula gives 11 W/(m K) at 300 K, for 10 atoms in the primitive cell and a Grüneisen parameter of 1.63, which is only guessed from Poisson's ratio, 0.28. No scattering of phonons was calculated."]}, "run_times": {"this_calculation": ["r²SCAN+rVV10 relaxation in a fixed cell for the elastic constants, 5 runs (20 atoms, 108 k-points, spin-polarised): from 11 s (3 steps) to 69 s (4 steps) on 16 vCPUs, summing to 2.7 min."]}}